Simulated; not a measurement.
{"formula": "Mg2Si2As3P", "space_group": "C2", "property": "point defect", "of": {"defect": "O on As's site", "site": ["As", "2a", 0, 0.7034, 0]}, "method": {"name": "HSE06 supercell at one k-point, with the atoms held where r²SCAN left them after a search in PBEsol, and corrected for its size", "program": "VASP 6.6.1, with our DFT code for the band gap and the permittivities, and pydefect 0.10.1 for the correction"}, "notes": ["Only the nearest neighbours are listed, so longer bonds may be left out.", "The remaining notes are on the crystal's structure and ground state.", "The gap in r²SCAN is typically 20 to 30% too narrow, by our tests."], "caution": "Some of these results are doubtful; see the notes after them.", "structure": {"cell": {"a": 12.021, "b": 5.885, "c": 5.848, "beta": 118.53}, "sites": [["Mg", "4c", 0.1212, 0, 0.8647], ["Si", "4c", 0.123, 0.4879, 0.3784], ["As", "2a", 0, 0.7034, 0], ["As", "4c", 0.2501, 0.7409, 0.7149], ["P", "2b", 0, 0.2853, 0.5]], "relaxed_in": "r²SCAN", "starting_structure": "a calculated one from the Open Quantum Materials Database"}, "values": {"host_band_gap_eV": 1.84, "stable_charges": [1, 0, -1], "transition_levels": [{"charges": "+1/0", "above_valence_band_eV": 1.02, "below_conduction_band_eV": 0.82}, {"charges": "0/-1", "above_valence_band_eV": 1.04, "below_conduction_band_eV": 0.79}]}, "ground_state": {"method": "r²SCAN", "program": "our DFT code", "energy_above_hull_meV_per_atom": 2, "magnetic_order": "none"}, "notes_on_the_results": {"notes": ["Charges from +1 to −1 were calculated, in a supercell of 48 atoms whose images lie 10.7 Å apart. There, at one mean-value k-point, away from Γ, VASP relaxed ten defect structures with PBEsol, and then, with r²SCAN, the best at each charge that the defect held. A relaxation stops, often at its first step in the second functional, once it is predicted to gain under 4 meV more in the first or 8 meV in the second, and that gain is counted. One that runs out of steps may have up to 50 meV left. The size correction (after Kumagai and Oba) uses a static permittivity of 10.6 to 10.9 by axis. Of two sites it is on the one that is lowest at a charge of +1, by 0.05 eV in PBEsol. Its other charges were started only there, and on another site its levels may differ.", "VASP then ran HSE06 on three of the defect's structures and on the perfect cell, with the atoms held. Those are the states that were stable in r²SCAN or might become so, and the hybrid hasn't tested any other charge. The valence-band top is the perfect cell's highest level, moved by r²SCAN's step from its k-point to the true top, and the gap of 1.8 eV is HSE06's by our DFT code.", "As the Fermi level rises through the gap, the defect's charge goes from +1 to 0, then −1. (+1/0) lies 1.02 eV above the valence-band top and 0.82 eV below the conduction-band bottom. (0/−1) lies 1.04 eV above the valence-band top and 0.79 eV below the conduction-band bottom.", "Counting from the valence-band top, the study from r²SCAN's energies, in the same gap, has (+1/0) at 0.82 eV; (0/−1) at 1.06 eV.", "At a charge of +1, it has 2 Si at 1.73 Å, where As had 2 Si at 2.36 Å and 2 Mg at 2.63 Å (of which 2 Mg are now 3.36 Å away), and lies 0.7 Å off the site. At a charge of 0, with one unpaired electron and 51% of the atoms' spin on one Si, it has 1 Si at 1.68 Å and 2 Mg at 2.05 to 2.09 Å, where As had 2 Si at 2.36 Å and 2 Mg at 2.63 Å (of which 1 Si is now 3.30 Å away), and lies 0.8 Å off the site. At a charge of −1, it has 1 Si at 1.66 Å and 2 Mg at 2.02 to 2.07 Å, where As had 2 Si at 2.36 Å and 2 Mg at 2.63 Å (of which 1 Si is now 3.23 Å away), and lies 1.0 Å off the site, and one Mg atom has moved 1.0 Å towards the defect's site.", "The charge 0 is stable by only 0.01 eV, which is within this method's error, so it may not be stable at all."], "on_the_method": {"known_error": "Twenty donors' levels were 0.13 eV from measured ones on average, but the eight deeper than 0.1 eV were 0.3 off and the worst 1.2."}}, "run_times": {"this_property": ["Our DFT code, r²SCAN single point (8 atoms, 60 k-points): 12 s on 4 vCPUs (Intel Xeon Platinum 8259CL).", "Our DFT code, HSE06 single point with band energies (8 atoms, 60 k-points, bands at 4 k-points): 65 s on 16 vCPUs (AMD EPYC).", "Our DFT code, r²SCAN single point with band energies (8 atoms, 5×5×5 k-mesh, bands at 4 k-points): 11 s on 4 vCPUs (AMD EPYC).", "Our DFT code, r²SCAN DFPT Γ-point phonons, permittivity and Born charges with their ground state (8 atoms, 75 k-points, further k-points of its own for the field's response): 75 s on 4 vCPUs (Intel Xeon 6975P-C).", "pydefect, finite-size charge corrections, 11 runs: 2 to 3 s each on 4 vCPUs, summing to 23 s.", "Its runs, timed or not, include those on the perfect crystal, and the semilocal search for the defect's structures."]}}